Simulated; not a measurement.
{"formula": "Na2UPu2Se6", "space_group": "C2/m", "property": "orbital make-up of the electronic states", "method": {"name": "r²SCAN+rVV10, with Löwdin's projections of the states", "program": "our DFT code", "known_error": "In our tests on 61 crystals, our DFT code and VASP agreed within 0.05 eV on a centre and 1 point on a share nine times in ten, but another choice of orbitals often changes a share by 10 to 60% of itself, and typically moves a centre by 0.1 eV, or by 0.3 for an early metal's d and 0.7 for a metal's p."}, "notes": ["Our DFT code projects the states on free atoms' orbitals, made orthogonal by Löwdin's method, and our own script averages over energy, so counts and shares are approximate.", "The remaining notes are on the crystal's structure and ground state.", "A partly filled 5f shell has several states in r²SCAN, and a calculation can end in one that is up to 0.1 eV per atom above the lowest, with another gap and another ranking of the magnetic orders.", "The ground state's moments on uranium and plutonium are the spins alone, without the orbital moments that spin–orbit coupling brings. The real moments on uranium and plutonium, and their order, may be quite different, or they may vanish.", "r²SCAN puts the filled 5f levels of uranium and plutonium too high and the empty ones too low, so the real gap may be much wider than r²SCAN's.", "r²SCAN+rVV10 can choose the wrong magnetic order, or give one to a crystal that really has none."], "caution": "The crystal's structure or ground state is in some doubt; see the notes after the results.", "structure": {"cell": {"a": 7.316, "b": 12.595, "c": 7.171, "beta": 109.82}, "sites": [["Na", "4g", 0, 0.17, 0], ["U", "2c", 0, 0, 0.5], ["Pu", "4h", 0, 0.3358, 0.5], ["Se", "4i", 0.2468, 0, 0.2656], ["Se", "8j", 0.2395, 0.1634, 0.7311]], "relaxed_in": "r²SCAN+rVV10", "starting_structure": "a calculated one from the Alexandria database"}, "values": {"filled_shells": null, "shares_of_the_band_edges_percent": null}, "ground_state": {"method": "r²SCAN+rVV10", "program": "our DFT code", "energy_above_hull_meV_per_atom": 31, "magnetic_order": "ferromagnetic", "kind_of_order_is_decided_in_this_method": false}, "notes_on_the_results": {"notes": ["A run for this analysis departs from the ground state's: the gap between the same k-points is 0.65 eV in place of 0.33. So one of the two isn't converged, or they are in different states. For that reason its figures, which follow, don't count as the crystal's values. Filled states per atom, of the shells that this analysis covers, with their centre, and in brackets their mean energies around the 10% and the 90% mark: U 6d, 2.3 electrons at −4.05 eV (−12.53 to −1.98); U 5f, 2.9 electrons at −0.69 eV (−2.21 to −0.05); Pu 6d, 2.0 electrons at −4.28 eV (−12.52 to −1.86); Pu 5f, 5.3 electrons at −0.70 eV (−1.95 to −0.15); Se 4p, 4.6 electrons at −2.47 eV (−3.65 to −1.50). Energies are from the valence-band top, and states are counted down to −12 eV, or −17 for U 6d, Pu 6d and Se 4p. A shell may have gaps between its marks, and a little weight in a distant band can pull either one far out. The d shells of U and Pu are wide enough to take in part of their neighbours' states, so their counts can be too high. In reality the 5f states of U and Pu are much changed by spin–orbit coupling and by correlation, which are left out, so their figures are only a rough guide.", "A run for this analysis departs from the ground state's: the gap between the same k-points is 0.65 eV in place of 0.33. So one of the two isn't converged, or they are in different states. For that reason its figures, which follow, don't count as the crystal's values. States within 0.3 eV of the valence-band top: 65% Pu 5f, 26% U 5f, 7% Se 4p, 1% Pu 6d and 1% U 6d. The highest filled state itself is 45% U 5f, 30% Pu 5f, 21% Se 4p, 2% U 6d and 1% Pu 6d. States within 0.3 eV of the conduction-band bottom: 61% Pu 5f, 27% U 5f, 5% Se 4p, 3% Pu 6d and 1% U 6d. The lowest empty state itself is 65% Pu 5f, 32% U 5f, 1% Se 4p and 1% Pu 6d. The analysis covers only U 6d, U 5f, Pu 6d, Pu 5f and Se 4p, so any other shell, such as the s of Na, U and Pu, counts among the other orbitals, however large its part. The other spin's edge lies 1.51 eV below the top and 0.97 eV above the bottom. The top and the bottom have the same spin. In reality the 5f states of U and Pu are much changed by spin–orbit coupling and by correlation, which are left out, so their figures are only a rough guide.", "The remaining notes are on the crystal's structure and ground state.", "The magnetic order is undecided, since the states that were compared may fill their orbitals differently."]}, "run_times": {"this_property": ["Our DFT code, r²SCAN+rVV10 single point with density of states, 2 runs (11 atoms, 9×9×9 k-mesh for the density of states, spin-polarised): 6.4 min (5×5×5 k-mesh) and 19 min (294 k-points) on 16 vCPUs (Intel Xeon)."]}}